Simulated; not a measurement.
{"material": "amorphous HfO₂", "defect": "Li in place of Hf", "method": "These results are calculated by density functional theory, in the hybrid HSE06 unless a key names another functional. The film is modelled by 6 periodic cells, with no surface, which were chosen from 12 for a low energy and a wide gap. First the learned potential PET-MAD-S 1.6 quenched them from the melt at about 70 K/ps, with springs to keep hot anions from pairing. r²SCAN then aged each by keeping whichever of over 100 local disturbances lowered it, and r²SCAN+rVV10 relaxed it to zero stress. Plain r²SCAN then relaxed its atoms once more. Each site is a random Hf atom of a cell. The film only relaxes about the defect, and isn't melted or annealed with it, so an impurity that was there during growth may be bonded otherwise. Our plane-wave PAW DFT code relaxed each charge at fixed volume and spin, first in r²SCAN (500 eV) from distorted starts and from the neighbouring charges' structures, and then in HSE06 (450 eV) from the best of those, at Γ. Spin–orbit coupling and zero-point motion are left out. Charged cells have Kumagai and Oba's correction, and vertical levels that of Gake et al., both in our own code, with the film's dielectric constants from perturbation theory in r²SCAN, at Γ in one to three of its cells.", "known_error": "In our tests, mostly on vacancies, H and main-group guests in oxides and nitrides, a site's thermodynamic level in HSE06 moved by 0.05 eV in VASP at the same structures (root mean square), by 0.2 in a cell four times as large, and by 0.2 with 60% more starts, which moved a mean of six sites by 0.1. Most hardly moved, and a few by 1 eV or more. Those starts moved HSE06's vertical levels by 0.4 eV, and formation energies in both HSE06 and r²SCAN by 0.2, apart from two sites in Si₃N₄. Where we compared them, HSE06's gaps of such cells lay from about 1.5 eV under measured ones (SiO₂ and AlN) to about 1 over (Nb₂O₅), so whether a level near an edge is in a real film's gap isn't settled.", "check_against_measurements": "In HSE06, eleven vertical levels in amorphous oxides were 0.9 eV from measured absorption, photoemission and detrapping energies (root mean square), which misses our bar of 0.6, though an absorption also has the attraction that these leave out. The error in a change was 1.2 eV, against 2.1 for predicting none. HSE06's thermodynamic levels in two silicate glasses failed against redox potentials in melts: under 80% of pairs were in order, and changes were worse than predicting none. A melt compensates each charge and these cells don't, and the errors follow the defect's charge, by about 1 eV for each unit.", "definitions": "A level is the Fermi level at which two relaxed charges are equal in energy, whatever barrier lies between them. A vertical level keeps the atoms of its first charge, and has no attraction between electron and hole. Each method's edges are its own highest filled and lowest empty levels of the same cell with nothing added. They can be tail states, and they and the film's own traps can lie on the miscoordinated atoms that a fast quench leaves. U is the level at which a charge gains an electron less that at which it loses one. It is given only at sites where every carrier is on or beside the defect, and the spin on the Li changes in both steps with no bond between anions made or broken, so its mean needn't be the difference of the mean levels. A carrier counts as spread if under about half of it lies in a sphere of 15 atoms' volume. So small a cell can't hold a shallow, hydrogen-like state. A state with no unpaired electron is spin-restricted. Each method has its own state of each charge, which is the lowest that it found, except that one with a spread carrier has to be 0.7 eV lower to count, and one with a carrier trapped elsewhere 0.5 eV. Charges that weren't tried can be lower, as the film itself can trap further carriers. A bond is any contact within 0.45 Å of the covalent radii's sum that no third atom bridges at over 80°. Formation energies have the Fermi level at the method's own valence edge, and exchange atoms with bcc Li and hcp Hf. They leave out what the glass itself gained, where undoing the defect shows a gain. If the Li held all the change, its formal valence would be the charge plus 4. An atom's spin or share is that in its Voronoi cell.", "charges_tried": ["−1", "−2", "−3"], "site": "1 of 6", "place_angstrom": [1.37, 9.25, 11.39], "bonds_of_the_Hf_that_was_there_in_r2scan": "O at 1.97, O at 2.05, O at 2.07, O at 2.08, O at 2.10, O at 2.29 Å", "the_host_cells_atoms_by_number_of_bonds_in_r2scan": {"Hf": {"6": 14, "7": 14, "8": 8}, "O": {"2": 1, "3": 41, "4": 29, "5": 1}}, "structure_before_relaxing_made_from_the_r2scan_host": {"lattice_angstrom": [[10.566, 0.143, -0.157], [0.142, 10.863, -0.103], [-0.16, -0.101, 11.085]], "positions_angstrom": {"Hf1": [2.83, 9.88, 4.2], "Hf2": [1.1, 7.46, 5.82], "Hf3": [1.39, 3.92, 6.67], "Hf4": [3.85, 0.9, 6.82], "Hf5": [7.63, 8.93, 0.02], "Hf6": [0.51, 0.97, 2.54], "Hf7": [5.43, 5.91, 0.82], "Hf8": [6.88, 2.79, 9.57], "Hf9": [0.2, 3.37, 9.79], "Hf10": [7.76, 5.95, 9.0], "Hf11": [4.7, 8.28, 9.58], "Hf12": [6.27, 1.46, 5.02], "Hf13": [2.4, 4.17, 1.29], "Hf14": [4.3, 10.54, 1.34], "Hf15": [9.91, 8.02, 3.05], "Hf16": [9.15, 10.54, 5.29], "Hf17": [3.37, 2.3, 9.87], "Hf18": [4.66, 7.24, 6.59], "Hf19": [7.89, 0.35, 2.36], "Hf20": [9.37, 0.56, 10.02], "Hf21": [6.86, 10.21, 8.13], "Hf22": [10.09, 8.23, 8.78], "Hf23": [8.76, 3.55, 6.16], "Hf24": [6.33, 8.5, 3.11], "Hf25": [0.06, 4.59, 3.46], "Hf26": [2.98, 2.38, 4.25], "Hf27": [1.3, 10.69, 7.79], "Hf28": [5.25, 2.62, 1.64], "Hf29": [8.43, 3.65, 1.19], "Hf30": [0.07, 6.25, 0.44], "Hf31": [7.87, 7.48, 5.91], "Hf32": [2.57, 5.91, 9.0], "Hf33": [5.49, 4.24, 6.86], "Hf34": [6.95, 5.21, 3.91], "Hf35": [3.57, 5.76, 3.68], "O36": [3.37, 9.23, 10.92], "O37": [9.57, 8.49, 5.09], "O38": [4.22, 0.54, 4.81], "O39": [8.63, 4.25, 3.15], "O40": [2.27, 2.12, 6.36], "O41": [9.65, 5.28, 9.69], "O42": [1.65, 5.54, 2.61], "O43": [7.63, 1.1, 8.89], "O44": [7.4, 4.0, 7.93], "O45": [3.64, 5.94, 1.58], "O46": [0.39, 12.24, 8.94], "O47": [6.81, 3.52, 5.24], "O48": [5.11, 5.43, 5.17], "O49": [10.19, 3.73, 7.6], "O50": [8.99, 2.66, 10.37], "O51": [10.46, 3.65, 5.08], "O52": [4.62, 2.68, 5.79], "O53": [3.1, 7.26, 5.18], "O54": [4.35, 1.15, 11.2], "O55": [5.33, 8.9, 7.7], "O56": [0.48, 11.11, 0.58], "O57": [2.15, -0.59, 2.12], "O58": [1.9, 2.61, -0.04], "O59": [2.14, 3.74, 8.69], "O60": [1.23, 8.68, 4.12], "O61": [7.28, 10.46, 4.15], "O62": [7.04, 4.73, 10.56], "O63": [3.84, 1.41, 2.5], "O64": [6.16, 7.8, 1.01], "O65": [2.97, 0.69, 8.67], "O66": [1.38, 2.88, 2.81], "O67": [6.01, 9.84, 10.01], "O68": [10.43, 4.32, 0.96], "O69": [8.49, 10.78, 0.35], "O70": [8.93, 7.05, 7.67], "O71": [0.64, 8.7, 7.35], "O72": [0.51, 8.13, 1.46], "O73": [8.61, 9.6, 9.19], "O74": [5.5, 6.5, 3.01], "O75": [8.98, 7.48, 10.52], "O76": [10.68, 6.4, 4.44], "O77": [6.57, 1.85, 3.04], "O78": [4.28, 3.85, 0.23], "O79": [2.4, 4.37, 4.91], "O80": [1.57, 5.08, 10.73], "O81": [3.95, 5.31, 7.51], "O82": [3.97, 3.81, 2.96], "O83": [7.83, 7.12, 3.82], "O84": [8.25, 5.44, 5.61], "O85": [5.99, 8.08, 5.23], "O86": [9.84, 10.76, 3.3], "O87": [0.06, 11.17, 6.43], "O88": [6.11, -0.6, 1.78], "O89": [9.62, 6.34, 2.04], "O90": [6.39, 6.3, 7.3], "O91": [4.21, 6.37, 10.19], "O92": [3.28, 7.69, 8.19], "O93": [6.61, 7.43, 9.67], "O94": [6.91, 2.36, 0.45], "O95": [5.85, 0.65, 6.95], "O96": [9.22, 1.97, 2.02], "O97": [1.09, 7.4, 10.07], "O98": [8.2, 1.56, 5.74], "O99": [6.47, 4.42, 1.95], "O100": [8.0, 9.49, 6.66], "O101": [0.52, 9.84, 9.56], "O102": [8.29, 8.94, 2.13], "O103": [1.32, 5.94, 7.26], "O104": [1.69, 0.76, 4.18], "O105": [2.78, 10.13, 6.31], "O106": [4.37, 9.18, 3.05], "O107": [5.03, 2.86, 8.65], "Li108": [1.37, 9.25, 11.39]}}, "gap_in_hse06_ev": 5.63, "gap_in_r2scan_ev": 4.49, "levels": [{"charges": "−1/−2", "above_valence_edge_in_hse06_ev": 2.03, "below_conduction_edge_in_hse06_ev": 3.6, "above_valence_edge_in_r2scan_ev": 1.05, "notes_on_hse06": ["Here the spin changes on the atoms beside the Li, and hardly on the Li itself."]}, {"charges": "−2/−3", "above_valence_edge_in_hse06_ev": 1.4, "below_conduction_edge_in_hse06_ev": 4.23, "above_valence_edge_in_r2scan_ev": 0.71, "notes_on_hse06": ["Here the spin changes on the atoms beside the Li, and hardly on the Li itself."]}, {"charges": "−1/−3", "above_valence_edge_in_hse06_ev": 1.72, "below_conduction_edge_in_hse06_ev": 3.92, "above_valence_edge_in_r2scan_ev": 0.88}], "vertical_levels": [{"from_charge": "−2", "to_charge": "−3", "above_valence_edge_in_hse06_ev": 3.35, "below_conduction_edge_in_hse06_ev": 2.29}], "states_in_hse06": [{"charge": "−1", "unpaired_electrons": 0, "carriers": "on or beside the defect", "lowest_of_the_charges_tried_at_fermi_levels": "below 1.72 eV", "formation_energy_in_r2scan_ev": 10.28, "correction_included_in_hse06_ev": 0.49, "bonds_of_the_added_Li": "O at 2.00, O at 2.03, O at 2.07, O at 2.10, O at 2.17 Å", "new_bonds_between_anions": ["O72–O75 at 1.46 Å"], "other_minima": [{"uncorrected_energy_over_this_in_hse06_ev": 0.06, "unpaired_electrons": 0}, {"uncorrected_energy_over_this_in_hse06_ev": 0.74, "unpaired_electrons": 2, "carriers": "some trapped elsewhere in the film"}], "unpaired_electrons_tried_in_either_method": [0, 2], "starts": {"HSE06": 4, "r²SCAN": 17}, "largest_force_ev_per_angstrom": 0.014, "relaxed_positions_of_atoms_that_moved_over_0.15_angstrom": {"Hf14": [4.16, 10.48, 1.29], "Hf30": [0.27, 6.22, 0.48], "O41": [9.56, 5.51, 9.86], "O56": [0.47, 11.38, 0.54], "O72": [0.18, 8.33, 1.15], "O75": [9.55, 8.06, 11.1], "O93": [6.93, 7.38, 9.82], "O97": [1.1, 7.15, 9.87], "Li108": [1.36, 9.59, 11.36]}}, {"charge": "−2", "unpaired_electrons": 1, "carriers": "on or beside the defect", "formation_energy_in_r2scan_ev": 11.33, "correction_included_in_hse06_ev": 1.16, "bonds_of_the_added_Li": "O at 2.02, O at 2.03, O at 2.04, O at 2.09, O at 2.19 Å", "atoms_with_most_spin": [{"atom": "O72", "spin": 0.85, "from_the_added_atom_angstrom": 2.0, "bonds": "Li at 2.03, Hf at 2.22, Hf at 2.26 Å"}, {"atom": "O75", "spin": 0.11, "from_the_added_atom_angstrom": 3.4, "bonds": "Hf at 2.05, Hf at 2.09, Hf at 2.19 Å"}], "unpaired_electrons_tried_in_either_method": [1], "starts": {"HSE06": 3, "r²SCAN": 13}, "largest_force_ev_per_angstrom": 0.055, "relaxed_positions_of_atoms_that_moved_over_0.15_angstrom": {"Hf14": [4.17, 10.47, 1.31], "O56": [0.47, 11.35, 0.56], "O72": [0.49, 8.27, 1.4], "O75": [9.19, 7.67, 10.71], "O97": [1.07, 7.15, 9.85], "Li108": [1.36, 9.55, 11.41]}}, {"charge": "−3", "unpaired_electrons": 0, "lowest_of_the_charges_tried_at_fermi_levels": "above 1.72 eV", "formation_energy_in_r2scan_ev": 12.04, "correction_included_in_hse06_ev": 1.91, "bonds_of_the_added_Li": "O at 1.93, O at 2.00, O at 2.09, O at 2.23, O at 2.31 Å", "unpaired_electrons_tried_in_either_method": [0], "starts": {"HSE06": 2, "r²SCAN": 8}, "largest_force_ev_per_angstrom": 0.02, "relaxed_positions_of_atoms_that_moved_over_0.15_angstrom": {"Hf14": [4.16, 10.48, 1.32], "O56": [0.47, 11.3, 0.57], "O97": [1.0, 7.17, 9.81], "Li108": [1.32, 9.38, 11.59]}}]}